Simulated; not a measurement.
{"formula": "BaAg2O2", "space_group": "I4_1/amd", "property": "point defect", "of": {"defect": "Ag on Ba's site"}, "method": {"name": "HSE06 supercell at one k-point, with the atoms held where r²SCAN left them after a search in PBEsol, and corrected for its size", "program": "VASP 6.6.1, with our DFT code for the band gap and the permittivities, and pydefect 0.10.1 for the correction"}, "notes": ["Charges from +1 to −3 were calculated, in a supercell of 50 atoms whose images lie 10.7 Å apart. There, at one mean-value k-point, away from Γ, VASP relaxed 18 defect structures with PBEsol, and then, with r²SCAN, the best at each charge that the defect held. A relaxation stops, often at its first step in the second functional, once it is predicted to gain under 4 meV more in the first or 8 meV in the second, and that gain is counted. One that runs out of steps may have up to 50 meV left. The size correction (after Kumagai and Oba) uses a static permittivity of 10.4 to 19.9 by axis.", "VASP then ran HSE06 on four of the defect's structures and on the perfect cell, with the atoms held. Those are the states that were stable in r²SCAN or might become so, with any other spin that lay lowest in PBEsol but that neither of the two could hold, and the hybrid hasn't tested any other charge. The valence-band top is the perfect cell's highest level, moved by r²SCAN's step from its k-point to the true top, and the gap of 3.1 eV is HSE06's by our DFT code.", "Only the nearest neighbours are listed, so longer bonds may be left out.", "The remaining notes are on the crystal's structure and ground state.", "r²SCAN puts Cu's and Ag's filled d levels too high, so such a compound's gap is typically 0.8 to 1.5 eV too narrow, and can close."], "caution": "Some of these results are doubtful; see the notes after them.", "values": {"host_band_gap_eV": 3.06, "stable_charges": [0, -1, -3], "further_charges_may_be_stable": true, "transition_levels": [{"charges": "0/-1", "above_valence_band_eV": null, "below_conduction_band_eV": null}, {"charges": "-1/-3", "above_valence_band_eV": 2.88, "below_conduction_band_eV": 0.18}]}, "structure": {"origin_choice": 2, "cell": {"a": 5.856, "c": 10.813}, "sites": [["Ag", "8c", 0, 0, 0], ["Ba", "4b", 0, 0.25, 0.375], ["O", "8e", 0, 0.25, 0.1363]], "relaxed_in": "r²SCAN", "starting_structure": "a calculated one from the Materials Project"}, "ground_state": {"method": "r²SCAN", "program": "our DFT code", "energy_above_hull_meV_per_atom": 17, "magnetic_order": "none"}, "notes_on_the_results": {"notes": ["As the Fermi level rises through the gap, the defect's charge goes from 0 to −1, then −3. (0/−1) isn't settled: at a charge of 0, its hole might trap itself in so polar a crystal, and no distortion that would trap it was calculated. (−1/−3) lies 2.88 eV above the valence-band top and 0.18 eV below the conduction-band bottom. It takes more than one electron at once, but there the charge −2 lies 0.01 eV higher, so near that a negative U isn't shown. It isn't known whether the defect can turn positive.", "Counting from the valence-band top, the study from r²SCAN's energies, in the same gap, has (0/−1) not settled; (−1/−3) at 2.89 eV.", "At a charge of −1, it has 2 O at 2.22 Å, where Ba had 6 O at 2.58 to 2.93 Å (of which 4 O are now 3.35 to 3.38 Å away). At a charge of −3, it has 6 Ag at 2.86 to 3.70 Å, 4 O at 2.92 to 3.38 Å and 4 Ba at 3.52 to 3.91 Å, where Ba had 6 O at 2.58 to 2.93 Å, 3 Ag at 3.54 Å and 2 Ba at 3.99 Å (of which 2 O are now 3.74 to 3.82 Å away), and lies 0.5 Å off the site, and 2 O atoms have moved 0.7 to 0.8 Å away from the defect's site.", "Where Ag has a partly filled d or f shell, its levels are less sure, since its structures and spins come from semilocal functionals, and a hybrid too can misplace such a shell. That near the conduction-band bottom, and at so high a charge, (−1/−3) may not lie in the gap at all, given the error of the correction for the cell's size.", "HSE06 often makes so wide a gap too narrow, by a few tenths of an eV or, in the widest, by over 2 eV, so levels may lie further from one edge or both than is given, and one just inside the true gap may be missed."], "on_the_method": {"known_error": "This sort of defect wasn't checked systematically, but donors' levels deeper than 0.1 eV were 0.3 eV from measured ones on average, and anion vacancies' 0.5 eV."}}, "run_times": {"this_property": ["Our DFT code, r²SCAN single point (10 atoms, 75 k-points): 5 s on 4 vCPUs (Intel Xeon Platinum 8488C).", "Our DFT code, HSE06 single point (10 atoms, 75 k-points): 20 s on 16 vCPUs (AMD EPYC).", "Our DFT code, r²SCAN single point with band energies (10 atoms, 5×5×5 k-mesh, bands at 4 k-points): 8 s on 4 vCPUs (AMD EPYC).", "Our DFT code, r²SCAN DFPT Γ-point phonons, permittivity and Born charges with their ground state (10 atoms, 75 k-points, further k-points of its own for the field's response): 18 s on 16 vCPUs (AMD EPYC).", "pydefect, finite-size charge corrections, 31 runs: 2 to 3 s each on 4 vCPUs, summing to 81 s.", "Its runs, timed or not, include those on the perfect crystal, and the semilocal search for the defect's structures."]}}